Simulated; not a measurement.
{"formula": "ZrTiGe2Sb2", "space_group": "P4mm", "property": "plasma frequency and Fermi velocity", "method": {"name": "r²SCAN", "program": "The DFT code and BoltzTraP2 26.3.1", "known_error": "In our tests on 28 metals, its plasma frequencies missed the measured ones by 13% in the median and were mostly too high, most of all in the magnets Fe and FeSn, at 1.7 and 2.6 times the measured."}, "notes": ["BoltzTraP2 interpolated the bands from 168 irreducible k-points. The sums over the Fermi surface are at 300 K, without spin–orbit coupling. The plasma frequency is Drude's, unscreened. All electrons are taken to have one mean free path λ, which isn't calculated. Correlations that make electrons heavier are left out."], "values": {"plasma_frequency_eV": 4.07, "rms_fermi_velocity_1e5_m_per_s": 5.91, "resistivity_times_mean_free_path_1e-16_ohm_m2": 18.6, "lowest_plasma_frequency_eV": 2.28, "highest_plasma_frequency_eV": 4.72, "resistivity_times_mean_free_path_along_best_axis_1e-16_ohm_m2": 14.0, "resistivity_times_mean_free_path_along_worst_axis_1e-16_ohm_m2": 55.1}, "structure": {"cell": {"a": 3.762, "c": 8.482}, "sites": [["Zr", "1a", 0, 0, 0], ["Ti", "1b", 0.5, 0.5, 0.496], ["Ge", "2c", 0.5, 0, 0.2573], ["Sb", "1a", 0, 0, 0.625], ["Sb", "1b", 0.5, 0.5, 0.8505]], "relaxed_in": "r²SCAN", "starting_structure": "a calculated one from the Open Quantum Materials Database"}, "ground_state": {"method": "r²SCAN", "program": "dft", "energy_above_hull_meV_per_atom": 16, "magnetic_order": "none"}, "notes_on_the_results": {"notes": ["The plasma frequency is 4.72 eV in the ab plane and 2.28 along c, with a root mean square of 4.07. On their own k-mesh, these sums have 0.36 states per eV and atom at the Fermi level.", "The resistivity times λ is 14.0 × 10⁻¹⁶ Ω m² in the ab plane and 55.1 along c, with a harmonic mean of 18.6."]}, "run_times": {"this_property": ["r²SCAN single point with band energies, 2 runs (6 atoms, 384 k-points): 14 s (bands at 72 k-points) and 18 s (bands at 168 k-points) on 4 vCPUs (AMD EPYC).", "r²SCAN single point with band energies (6 atoms, 384 k-points, bands at 320 k-points): 14 s on 16 vCPUs (AMD EPYC).", "BoltzTraP2, band interpolation and Boltzmann transport, 2 runs (6 atoms, 4 bands): 3 s (72 irreducible k-points) and 4 s (168 irreducible k-points) on 4 vCPUs (AMD EPYC).", "Together these used 6.3 vCPU-minutes."]}}